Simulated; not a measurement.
{"formula": "Rb4P21I", "space_group": "Cmcm", "property": "surface energy and band edges", "of": {"face": "(0 0 1)", "terminations": ["2 Rb, with 2 P at 0.74 Å beneath it as cut", "2 P, with 3 P at 0.09 Å beneath it as cut"]}, "method": {"name": "r²SCAN+rVV10 on a slab", "program": "dft"}, "notes": ["The cut breaks 9.6 Rb–P (3.50 to 3.79 Å), 1.4 P–P (2.23 Å) and 1.4 Rb–I (3.80 Å) bonds per nm², for the two new faces together.", "The slab's two sides differ, so its energy and stress are their means, and any pair of numbers is in the order of the terminations.", "The slab is bare and stoichiometric. A learned potential (PET-OMat) chose its cut.", "The values leave out spin–orbit coupling.", "The remaining notes are on the crystal's structure and ground state.", "The gap in r²SCAN+rVV10 is typically 20 to 30% too narrow, by our tests."], "caution": "Some of these results are doubtful; see the notes after them.", "values": {"mean_surface_energy_J_per_m2": null, "ionisation_energy_eV": null, "electron_affinity_eV": null}, "structure": {"cell": {"a": 22.008, "b": 13.211, "c": 9.796}, "sites": [["Rb", "8e", 0.1204, 0, 0], ["Rb", "8g", 0.0846, 0.3351, 0.25], ["P", "4c", 0, 0.5423, 0.25], ["P", "8f", 0, 0.3512, 0.5858], ["P", "8g", 0.1728, 0.5562, 0.25], ["P", "8g", 0.2202, 0.223, 0.25], ["P", "8g", 0.2301, 0.061, 0.25], ["P", "16h", 0.0743, 0.2427, 0.6345], ["P", "16h", 0.1506, 0.3398, 0.5752], ["P", "16h", 0.2211, 0.2192, 0.5841], ["I", "4c", 0, 0.0906, 0.25]], "relaxed_in": "r²SCAN+rVV10", "starting_structure": "a measured one from the Crystallography Open Database", "slab": {"atoms": 156, "thickness_A": 29.4, "surface_cell": {"a": 12.83, "b": 12.83, "gamma": 118.0}}}, "ground_state": {"method": "r²SCAN+rVV10", "program": "dft", "energy_above_hull_meV_per_atom": 0, "magnetic_order": "none"}, "notes_on_the_results": {"notes": ["As cut, the slab has an electric field inside, from a polar cut or from charge that passes between its sides, and it wasn't relaxed. Another termination of this face needn't have one. Such a field tilts a slab's levels, and makes its energy depend on its thickness. So its figures are unreliable, and none is given as a value."], "on_the_method": {"known_error": "None applies, since it gives no value."}}, "run_times": {"this_property": ["The learned potential PET-OMat, first guess at the structure, which DFT may not use (52 atoms): 14 s on 4 vCPUs (AMD EPYC).", "The learned potential PET-OMat, screening and relaxations of candidate slabs, 4 runs: from 2.5 min (at most 128 atoms, 1 face) to 5.7 min (at most 128 atoms, 9 faces) on 16 vCPUs, summing to 18 min.", "r²SCAN+rVV10 relaxation in a fixed cell, 7 runs (cell with vacuum): from 58 s (52 atoms, 4 k-points, 9 steps) to 5.1 min (156 atoms, 9 k-points, 7 steps) on 16 vCPUs (Intel Xeon), summing to 17 min.", "r²SCAN+rVV10 single point, 18 runs: from 19 s (52 atoms, 12 k-points) to 8.0 min (156 atoms, 25 k-points, cell with vacuum) on 16 vCPUs (Intel Xeon), summing to 42 min.", "r²SCAN+rVV10 single point with band energies, 5 runs: from 19 s (52 atoms, 9 k-points, bands at 1 k-point) to 11 min (156 atoms, 25 k-points, bands at 14 k-points, cell with vacuum) on 16 vCPUs (Intel Xeon), summing to 19 min.", "HSE06 single point with band energies (52 atoms, 4 k-points, bands at 1 k-point): 33 s on 32 vCPUs (Intel Xeon).", "HSE06 single point, 3 runs (cell with vacuum): from 70 s (52 atoms, 2 k-points) to 11 min (104 atoms, 4 k-points) on 16 vCPUs (Intel Xeon), summing to 17 min.", "Together these used 31 vCPU-hours.", "These runs were for 5 cuts of its faces together."]}}